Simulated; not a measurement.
{"formula": "Mn2Fe3Ga3", "space_group": "Pmmm", "property": "orbital make-up of the electronic states", "method": {"name": "r²SCAN, with Löwdin's projections of the states", "program": "our DFT code", "known_error": "In our tests on 61 crystals, our DFT code and VASP agreed within 0.05 eV on a centre and 1 point on a share nine times in ten, but another choice of orbitals often changes a share by 10 to 60% of itself, and typically moves a centre by 0.1 eV, or by 0.3 for an early metal's d and 0.7 for a metal's p."}, "notes": ["Our DFT code projects the states on free atoms' orbitals, made orthogonal by Löwdin's method, and our own script averages over energy, so counts and shares are approximate.", "A shell's centre is the mean energy of the middle 80% of its filled states, over all its element's atoms, and its marks are the means around their 10% and 90% points. Its count includes its share of the bonds, so a formally empty shell has one too.", "Energies are from the Fermi level, and states are counted down to −12 eV, or −17 for Ga 4s and Ga 4p. A shell may have gaps between its marks, so its centre is a mean and needn't be a level. Weight in a distant band can pull a mark far out, and the centre too.", "Densities of states are of both spins, and are converged to about 5%, except beside narrow peaks and in dips. Those at the Fermi level are averaged over about 0.1 eV, so beside a steep edge they take in its tail.", "The rest of the states lies in shells that aren't named, such as most elements' outer s, or in no orbital, as between the atoms. Most metals' empty p shells aren't projected on, so their neighbours' counts and shares take in part of that weight.", "The remaining notes are on the crystal's structure and ground state.", "r²SCAN puts the magnetic metals Cr, Fe and Co too low in energy beside many of their compounds, so one that has been made can seem unstable, most of all where that element is among its competing phases.", "r²SCAN can give a metal moments that are too large, or that the real one lacks, and can choose the wrong order."], "values": {"filled_shells": {"Mn 3d": {"electrons_per_atom": 5.8, "centre_eV": -2.47, "lower_mark_eV": -4.5, "upper_mark_eV": -0.8}, "Fe 3d": {"electrons_per_atom": 6.8, "centre_eV": -2.62, "lower_mark_eV": -4.5, "upper_mark_eV": -0.8}, "Ga 4s": {"electrons_per_atom": 1.2, "centre_eV": -7.46, "lower_mark_eV": -10.4, "upper_mark_eV": -2.9}, "Ga 4p": {"electrons_per_atom": 2.6, "centre_eV": -4.1, "lower_mark_eV": -8.3, "upper_mark_eV": -1.2}}, "states_at_the_fermi_level_per_eV_per_atom": 0.51, "mean_states_per_eV_per_atom_in_ranges_from_the_fermi_level": {"−1.5 to 0 eV": 0.69, "−0.3 to 0 eV": 0.49, "0 to 0.3 eV": 0.63, "0 to 1.5 eV": 0.58}, "shares_at_the_fermi_level_percent": {"Fe 3d": 43, "Mn 3d": 31, "Ga 4p": 17, "Ga 4s": 2, "the rest": 7}, "states_at_the_fermi_level_per_eV_per_atom_of_its_element": {"Mn 3d": 0.64, "Fe 3d": 0.58, "Ga 4s": 0.034, "Ga 4p": 0.23}}, "structure": {"cell": {"a": 3.697, "b": 3.632, "c": 7.712}, "sites": [["Mn", "2q", 0, 0, 0.2509], ["Fe", "1b", 0.5, 0, 0], ["Fe", "1e", 0, 0.5, 0], ["Fe", "1g", 0, 0.5, 0.5], ["Ga", "1d", 0.5, 0, 0.5], ["Ga", "2t", 0.5, 0.5, 0.2375]], "relaxed_in": "r²SCAN", "starting_structure": "a calculated one from the Alexandria database"}, "ground_state": {"method": "r²SCAN", "program": "our DFT code", "energy_above_hull_meV_per_atom": 47, "magnetic_order": "ferromagnetic"}, "notes_on_the_results": {"notes": ["Within 1.5 eV of the Fermi level the density of states, per eV and atom and averaged over about 0.1 eV, is highest (1.06) at the lower end of that range. Within 1.5 eV of the Fermi level it is lowest (0.38) at +1.05 eV."]}, "run_times": {"this_property": ["Our DFT code, r²SCAN single point with density of states (8 atoms, 500 k-points, 2,916-point k-mesh for the density of states, spin-polarised): 40 s on 16 vCPUs (AMD EPYC)."]}}